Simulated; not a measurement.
{"formula": "Na2PtH6", "space_group": "Fm-3m", "property": "doping limits", "method": {"name": "r²SCAN supercells of the charged native defects, at one k-point, corrected for their size, and set against HSE06's band edges", "program": "VASP 6.6.1, with our DFT code for the band edges and the permittivity, and pydefect 0.10.1 for the correction", "known_error": "Where two crystals' limits differed by 0.75 eV or more, the one with the lower value had reached the higher measured carrier density in 26 of 26 p-type pairs, mostly against three oxides, and 36 of 47 n-type ones, and in wide gaps the limits can be too hopeful by 0.7 eV or more."}, "notes": ["A limit is the Fermi level at which the first of these native defects costs nothing, and says nothing of whether a dopant dissolves or is shallow.", "The remaining notes are on the crystal's structure and ground state.", "The gap in r²SCAN is typically 20 to 30% too narrow, by our tests.", "With spin–orbit coupling a gap in r²SCAN is usually too narrow, so it needn't be nearer the real one than the gap without."], "values": {"host_band_gap_eV": 4.61, "p_type_limit_above_valence_band_eV": 2.65, "n_type_limit_below_conduction_band_eV": -0.27, "growth_for_these_limits": "the one that needs the least gas"}, "structure": {"cell": {"a": 7.266}, "sites": [["Na", "8c", 0.25, 0.25, 0.25], ["Pt", "4a", 0, 0, 0], ["H", "24e", 0.2251, 0, 0]], "relaxed_in": "r²SCAN", "starting_structure": "a calculated one from the Materials Project"}, "ground_state": {"method": "r²SCAN", "program": "our DFT code", "energy_above_hull_meV_per_atom": 0, "magnetic_order": "none"}, "notes_on_the_results": {"notes": ["The limits are from vacancies of Na, Pt and H; the vacancy of a whole PtH₆ ion; interstitial Na, Pt and H; the antisites Na on H, Pt on H, Pt on Na, H on Pt and Na on Pt. Net charges are in brackets, with any spin. With its electrons paired, each is taken at its usual charges, or, if it has none, at growing charges of both signs, up to one that is too great for it, and beyond 4 only as far as its ions' full charges lead. Unpaired electrons are tried where one of those states has a level for them. A listed state needn't be the defect's stable one anywhere in the gap, and at a high charge may include carriers that the host traps beside it. No molecular ion was calculated as an interstitial. The supercell has 72 atoms, and its images lie 10.3 Å apart. There, at one mean-value k-point, away from Γ, VASP relaxed 56 defect structures with PBEsol, and then, with r²SCAN, each defect's best at each charge that it held. A relaxation stops, often at its first step in the second functional, once it is predicted to gain under 4 meV more in the first or 8 meV in the second, and that gain is counted. One that runs out of steps may have up to 50 meV left. The size correction (after Kumagai and Oba) uses a static permittivity of 6.6.", "Aligned by the mean electrostatic potential, HSE06's valence-band top lies 0.38 eV below r²SCAN's, and its conduction-band bottom 0.27 eV above r²SCAN's, whose gap is 3.95 eV with the supercell's settings. These values leave out spin–orbit coupling, which narrows the ground state's gap by 0.15 eV. In compounds of Pt, HSE06's gap may err either way, and the limits with it, which we haven't checked. The chemical potentials are bounded by the crystal's competing phases, calculated in our DFT code with r²SCAN at 0 K, and by H₂ at 1000 K and 1 bar, with free energies from CODATA and the NIST-JANAF tables. Any lower form of its own formula is ignored.", "p-type limit: 2.65 eV, counted from the valence-band top into the gap. With the Fermi level there, interstitial Na (+) costs nothing. This is with chemical potentials, counted from the elements at 0 K, of −0.61 eV for Na, −0.35 eV for Pt and −0.39 eV for H, in equilibrium with solid Na₂PtH₄ from the Materials Project and solid NaPt₂ from the Materials Project. By these energies the crystal can't form from H₂ at 1000 K and 1 bar (−0.71 eV for H), so the growth that needs the least of that gas is taken, whether or not it is the best. For p-type doping it is usually the worst.", "In that growth, with the Fermi level at the valence-band top, the formation energies, in the order in which the donors would pin it, are −2.65 eV for interstitial Na (+), −5.10 eV for the PtH₆ vacancy (2+), −1.97 eV for the PtH₆ vacancy (+, spin 1/2), −3.73 eV for Na on H (2+), −1.86 eV for Na on H (+, spin 1/2), −3.09 eV for Pt on H (2+, spin 1/2), −4.45 eV for Pt on H (3+), −2.87 eV for interstitial Pt (2+, spin 1), −1.35 eV for the H vacancy (+), −4.54 eV for Pt on H (4+, spin 1/2), −1.09 eV for interstitial H (+), −3.21 eV for interstitial Pt (3+, spin 1/2), −0.93 eV for interstitial Pt (+, spin 1/2), −0.81 eV for Pt on H (+), −2.56 eV for interstitial Pt (4+), 0.40 eV for Pt on Na (3+), 1.27 eV for Pt on Na (4+, spin 1/2), 1.42 eV for Pt on Na (2+, spin 1/2) and 1.63 eV for Pt on Na (+). Where a defect costs more at a greater charge, by these energies it never takes that charge with the Fermi level in the gap. For Na on H (4+) and Pt on H (5+) there is only a rough estimate from PBEsol, by which each would pin the Fermi level later. Interstitial Na (+) has 6 H at 2.03 Å.", "n-type limit: −0.27 eV, counted from the conduction-band bottom into the gap, and so inside the band. Only with the Fermi level there would the H vacancy (−) cost nothing. In a gap this wide, the error in that edge leaves it open whether n-type doping is hindered. This is in the same growth.", "In that growth, with the Fermi level at the conduction-band bottom, the formation energies, in the order in which the acceptors would pin it, are 0.27 eV for the H vacancy (−), 0.41 eV for the Na vacancy (−), 1.96 eV for Pt on H (3−), 1.34 eV for interstitial H (−), 1.39 eV for Pt on H (−), 3.02 eV for Na on H (2−), 8.85 eV for the Pt vacancy (4−), 6.80 eV for Na on Pt (3−), 7.13 eV for H on Pt (3−), 8.39 eV for the Pt vacancy (3−, spin 1/2), 7.14 eV for H on Pt (2−, spin 1/2) and 7.22 eV for Na on Pt (2−, spin 1/2). Where a defect costs more at a greater charge, by these energies it never takes that charge with the Fermi level in the gap. Around the H vacancy (−), its nearest Pt (at first 1.64 Å away) moves about 0.05 Å outwards.", "Na on H (4−), Na on H (−), Na on H (3−) and Pt on H (2−) are left out, since each doesn't hold that charge here, and gives electrons to the conduction band or to distant atoms. Whether a defect holds a charge was tested only in PBEsol or r²SCAN, so a state that is left out might be held with the Fermi level between r²SCAN's band edge and HSE06's. The n-type limit lies beyond r²SCAN's own band edge, so such a state could pin the Fermi level sooner. A hole or an electron in a wide orbital that is made of a band's own states is taken to move with that band's edge from r²SCAN to HSE06. The formation energies above include that change, which is 0.54 eV for Na on H (2−)."]}, "run_times": {"this_property": ["Our DFT code, r²SCAN single point (9 atoms, 5×5×5 k-mesh): 3 s on 4 vCPUs (Intel Xeon 6975P-C).", "Our DFT code, HSE06 single point with band energies (9 atoms, 4×4×4 k-mesh, bands at 1 k-point): 6 s on 16 vCPUs (Intel Xeon).", "Our DFT code, r²SCAN single point with band energies (9 atoms, 6×6×6 k-mesh, bands at 4 k-points): 5 s on 4 vCPUs (Intel Xeon).", "Our DFT code, r²SCAN DFPT Γ-point phonons, permittivity and Born charges with their ground state (9 atoms, 5×5×5 k-mesh, further k-points of its own for the field's response): 14 s on 4 vCPUs (Intel Xeon).", "pydefect, finite-size charge corrections, 88 runs: 2 to 3 s each on 4 vCPUs, summing to 3.6 min.", "Its runs, timed or not, include those on the perfect crystal, and any on an element, but not those behind its hull of competing phases."]}}